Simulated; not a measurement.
{"formula": "CaFeSbO5", "space_group": "C2/c", "property": "electronic permittivity and Born charges", "method": {"name": "HSE06 perturbation theory, with the ions held, on the structure from r²SCAN+U (U = 2.5 eV on Fe), in its magnetic order", "program": "dft", "known_error": "In our tests of HSE06 on 15 magnetic insulators, beside four in which it gave no value or didn't finish, the electronic permittivity was typically 6% from the measured one, and no crystal's mean error was much over 10%, except in two compounds of Eu, whose values were 20 and 51% too high."}, "notes": ["The indices and the reflectance, at normal incidence, hold well below the gap and above the vibrations, and the polarisability is by Clausius and Mossotti's relation. A single permittivity is a mean over directions, and the single index and the reflectance follow from the mean electronic permittivity. The principal indices are listed lowest first, and the birefringence is their spread.", "Tensors have x along a and y in the plane of a and b, and a Born tensor is that of the atom at its site's listed position, with a row for each direction of the field. An element's sites are numbered in the structure's order.", "The structure's stability wasn't tested in HSE06.", "The values leave out spin–orbit coupling.", "The remaining notes are on the crystal's structure and ground state.", "In our tests on oxides, the gap in r²SCAN with a U missed measured ones by 0.5 eV on average, and was about as often too wide as too narrow.", "r²SCAN+U can choose the wrong magnetic order, or give one to a crystal that really has none."], "values": {"electronic_permittivity": 3.7, "refractive_index": 1.92, "principal_refractive_indices": [1.867, 1.926, 1.973], "birefringence": 0.105, "reflectance_below_the_gap": 0.1, "electronic_polarisability_Å3_per_formula_unit": 11.8, "electronic_permittivity_tensor": [[3.57, 0, 0.11], [0, 3.89, 0], [0.11, 0, 3.62]], "born_charges_e": [{"site": "Ca", "mean": 2.49, "tensor": [[2.5, 0, 0.16], [0, 2.73, 0], [0.09, 0, 2.23]]}, {"site": "Fe", "mean": 2.94, "tensor": [[2.6, 0, 0.42], [0, 3.4, 0], [-0.22, 0, 2.82]]}, {"site": "Sb", "mean": 5.16, "tensor": [[4.99, 0.4, -0.36], [0.63, 5.12, -0.13], [0.59, 0.03, 5.38]]}, {"site": "O1", "mean": -2.18, "tensor": [[-1.71, 0, 0.72], [0, -1.98, 0], [0.59, 0, -2.86]]}, {"site": "O2", "mean": -2.1, "tensor": [[-1.83, 0.39, 0.24], [0.42, -2.52, -0.67], [0.17, -0.61, -1.94]]}, {"site": "O3", "mean": -2.11, "tensor": [[-2.36, -0.65, -0.72], [-0.65, -2.12, -0.43], [-0.7, -0.42, -1.85]]}]}, "structure": {"cell": {"a": 6.744, "b": 9.213, "c": 7.348, "beta": 113.82}, "sites": [["Ca", "4e", 0, 0.3315, 0.25], ["Fe", "4e", 0, 0.6838, 0.25], ["Sb", "4a", 0, 0, 0], ["O", "4e", 0, 0.078, 0.25], ["O", "8f", 0.106, 0.1984, 0.6019], ["O", "8f", 0.1929, 0.4495, 0.9229]], "relaxed_in": "r²SCAN+U (U = 2.5 eV on Fe)", "starting_structure": "a calculated one from the Alexandria database"}, "ground_state": {"method": "r²SCAN+U", "program": "dft", "energy_above_hull_meV_per_atom": 42, "magnetic_order": "antiferromagnetic"}, "run_times": {"this_property": ["HSE06 single point (32 atoms, 12 k-points, spin-polarised): 78 s on 16 vCPUs (AMD EPYC).", "HSE06 DFPT permittivity and Born charges with their ground state (32 atoms, 12 k-points, spin-polarised): 16 min on 32 vCPUs (AMD EPYC).", "Together these used 9.0 vCPU-hours."]}}